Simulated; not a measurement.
{"formula": "K3AgCo2Cl8", "space_group": "P-3m1", "property": "magnetic ground state among collinear orders", "method": {"name": "r²SCAN+U+rVV10 (U = 2.3 eV on Co)", "program": "dft", "known_error": "On oxides and halides with a U in our tests, it told rightly whether a magnet has a net moment or is an antiferromagnet in 158 of 184, missed measured ordered moments by 0.3 μB on average, and gave an order to 10 of 11 that really have none. Its competing phases and elements may have used any of our builds. Put on one zero, their energies agreed within 0.13 meV per atom in nine of ten, but about one magnetic run in fifty ended in another state."}, "notes": ["The moments are spins alone, and a site's is that within a sphere whose radius is about 0.4 of its atom's shortest bond.", "A label such as Cl1 counts that element's sites, in the structure's order.", "In our tests on five chlorides and bromides, the gap in r²SCAN with a U was up to 1.5 eV too narrow."], "caution": "Some of these results are doubtful; see the notes after them.", "values": {"magnetic_order": "antiferromagnetic", "kind_of_order_is_decided_in_this_method": true, "net_moment_μB_per_formula_unit": 0.0, "site_moments_μB": {"Co": [2.54, -2.54], "Cl1": [0.04, -0.04], "Cl2": [0.04, -0.04]}, "list_of_orders": [{"order": "the ground state's order (spins opposed in 2/3 of the Co–Co pairs at 5.32 Å and 2/3 at 6.78 Å)", "energy_meV_per_magnetic_atom": -5.2}, {"order": "spins opposed in 1/3 of the Co–Co pairs at 5.32 Å and 2/3 at 6.78 Å", "energy_meV_per_magnetic_atom": -5.2}, {"order": "spins opposed in 2/3 of the Co–Co pairs at 5.32 Å and 1/3 at 6.78 Å", "energy_meV_per_magnetic_atom": -4.2}, {"order": "spins opposed in 1/3 of the Co–Co pairs at 5.32 Å and 1/3 at 6.78 Å", "energy_meV_per_magnetic_atom": -4.1}, {"order": "spins opposed in all of the Co–Co pairs at 5.32 Å and all at 6.78 Å", "energy_meV_per_magnetic_atom": -2.8}, {"order": "parallel spins", "energy_meV_per_magnetic_atom": 0}]}, "structure": {"cell": {"a": 7.08, "c": 8.81}, "sites": [["K", "1a", 0, 0, 0], ["K", "2d", "1/3", "2/3", 0.393], ["Ag", "1b", 0, 0, 0.5], ["Co", "2d", "1/3", "2/3", 0.8071], ["Cl", "2d", "1/3", "2/3", 0.0584], ["Cl", "6i", 0.1661, 0.8339, 0.6953]], "relaxed_in": "r²SCAN+U+rVV10 (U = 2.3 eV on Co)", "starting_structure": "a calculated one from the Alexandria database"}, "ground_state": {"method": "r²SCAN+U+rVV10", "program": "dft", "energy_above_hull_meV_per_atom": 59}, "notes_on_the_results": {"notes": ["By their coarse meshes of k-points, the list's energies can be several meV off.", "Spins are opposed in 2/3 of the Co–Co pairs at 5.32 Å and in 2/3 at 6.78 Å. The spins form alternating (102) layers, 3.6 Å apart.", "This is the lowest state found from nine collinear starts. The list's distances and energies, per Co, are from rougher runs with fewer k-points, on the structure relaxed from parallel spins. With the full k-points, and relaxed only where that promised a gain, this state lies 5.2 meV per Co below parallel spins. Relaxing this order promised next to no gain, so its structure is the one to which the parallel start relaxed. The list leaves out further states, from −2.7 up.", "The electrons with a U may settle in several states, and this is the lowest that a search found in this cell."]}}